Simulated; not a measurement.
{"formula": "Ca2BiScO6", "space_group": "P2_1/c", "property": "band gap", "method": {"name": "HSE06, without phonons or spin–orbit coupling, but for the values that name the coupling", "program": "dft", "known_error": "In our tests on 150 semiconductors to which it gave 1 to 4 eV, HSE06 missed the measured gap by 0.3 eV on average, and was up to about 1 eV too narrow in ionic ones."}, "notes": ["The change that spin–orbit coupling makes to the gap is from HSE06 made self-consistent with it.", "Coordinates of k are in the reciprocal axes of the conventional cell."], "values": {"band_gap_eV": 3.73, "gap_type": "indirect", "valence_top_at": "zone-boundary point k = (0.5, 0, 0)", "conduction_bottom_at": "Γ", "least_direct_gap_eV": 3.88, "least_direct_gap_at": "Γ", "band_gap_with_spin_orbit_eV": 3.76, "least_direct_gap_with_spin_orbit_eV": 3.91}, "structure": {"cell": {"a": 5.57, "b": 5.769, "c": 9.739, "beta": 124.76}, "sites": [["Ca", "4e", 0.2655, 0.0553, 0.7502], ["Bi", "2a", 0, 0, 0], ["Sc", "2d", 0.5, 0, 0.5], ["O", "4e", 0.1396, 0.0437, 0.2495], ["O", "4e", 0.2542, 0.7001, 0.0583], ["O", "4e", 0.3605, 0.2, 0.0573]], "relaxed_in": "r²SCAN", "starting_structure": "a calculated one from the Alexandria database"}, "ground_state": {"method": "r²SCAN", "program": "dft", "energy_above_hull_meV_per_atom": 0, "band_gap_eV": 2.69, "band_gap_with_spin_orbit_eV": 2.72, "magnetic_order": "none"}, "run_times": {"this_property": ["HSE06 single point with band energies, 2 runs (20 atoms): 16 s (18 k-points, bands at 1 k-point) and 37 s (36 k-points, bands at 9 k-points) on 16 vCPUs (AMD EPYC).", "HSE06+SOC single point with band energies (20 atoms, 18 k-points, bands at 1 k-point): 2.4 min on 16 vCPUs (AMD EPYC).", "Together these used 53 vCPU-minutes."]}}